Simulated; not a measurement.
{"formula": "RbTe6", "space_group": "C2/c", "property": "electric field gradients and quadrupole couplings", "method": {"name": "r²SCAN+rVV10", "program": "dft", "known_error": "In our tests on 74 crystals, 83 quadrupole couplings of various elements lay typically 10% from the measured ones, and within 25% four times in five, though small ones can be far off."}, "notes": ["The gradients are for atoms at rest. Vzz is the tensor's principal value of largest size. A coupling is the size of eQVzz/h, for the isotope's tabulated quadrupole moment Q (Stone, IAEA, INDC(NDS)-0833, 2021). A site's number counts its element's sites in the structure's order.", "Spin–orbit coupling is left out, which can move the gradients at and beside Te. In our tests it moved some heavy elements' by next to nothing, and Bi's in Bi₂Se₃ by over half."], "caution": "Some of these results are doubtful; see the notes after them.", "values": {"sites": {"Rb": {"Vzz_1e21_V_per_m2": -1.9, "asymmetry": 0.44, "Vzz_axis": "at 58° to its shortest bond (to Te)", "isotope": "87Rb", "quadrupole_coupling_size_MHz": 6.13, "highest_NQR_line_MHz": 3.16}, "Te1": {"Vzz_1e21_V_per_m2": -81.7, "asymmetry": 0.46}, "Te2": {"Vzz_1e21_V_per_m2": -72.1, "asymmetry": 0.5}, "Te3": {"Vzz_1e21_V_per_m2": -60.0, "asymmetry": 0.22}}}, "structure": {"cell": {"a": 11.406, "b": 7.428, "c": 12.51, "beta": 109.02}, "sites": [["Rb", "4e", 0, 0.136, 0.25], ["Te", "8f", 0.0794, 0.1997, 0.5625], ["Te", "8f", 0.1858, 0.4539, 0.0969], ["Te", "8f", 0.2119, 0.4797, 0.8537]], "relaxed_in": "r²SCAN+rVV10", "starting_structure": "a calculated one from the Materials Project"}, "ground_state": {"method": "r²SCAN+rVV10", "program": "dft", "energy_above_hull_meV_per_atom": 8, "magnetic_order": "none"}, "notes_on_the_results": {"notes": ["At Te1, Te2 and Te3, a coarser mesh of k-points may change the gradient by up to a quarter, or by 0.04 × 10²¹ V/m² where it is small."]}, "run_times": {"this_property": ["r²SCAN+rVV10 single point with electric field gradients, 2 runs (14 atoms): 28 s (192 k-points) and 33 s (400 k-points) on 16 vCPUs (AMD EPYC)."]}}